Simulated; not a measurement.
{"step": "cyclo[C(CH3)CHC(CH3)OSiO]* → SiOC(CH3)(CHC(CH3)(O))*", "face": "Rh(111)", "about": "Part of a network of reactions for the thermal atomic layer deposition of Rh on itself. The slab was cut from the crystal at rev-vdW-DF2's lattice (a = 3.811 Å), and is 6.6 Å thick, with its lowest 50% of atoms held. In rev-vdW-DF2's tests of this slab with Cl, CO and an adatom, a finer k-mesh than the energies' moved an energy of adsorption by up to 0.01 eV (0.6%), a wider cell (where the site was the same) by 0.04 eV (2.1%), and more held layers by 0.06 eV (3.0%), where the percentages are of those energies' mean size. The clean slab has no moment in rev-vdW-DF2, but r²SCAN+rVV10 has a magnetic state that is 3 meV an atom lower, which isn't used.", "method": "Plane-wave PAW DFT in our DFT code. rev-vdW-DF2 made the structures and vibrations, from starts that learned potentials proposed, and r²SCAN+rVV10, optB88-vdW and RPBE are single points on those structures. optB88-vdW is close kin to rev-vdW-DF2, so their agreement shows little, and RPBE has no dispersion, so it binds large fragments too weakly. A star marks what is adsorbed. Each fragment is alone in its cell on a clean face, where a film that grows is crowded and rough. Energies are electronic, with no zero-point energy unless they say so. The slab is Rh64, with its lowest 32 atoms held, in a cell of 1.01 nm² by 25 Å, with a dipole correction. Its k-mesh is 2×2 shifted for structures and 3×3 shifted for energies, which are extrapolated from a Gaussian smearing of 0.2 eV. Each energy had a search for lower electronic states. rev-vdW-DF2's also tested for a magnet, and the other methods have spin only where it found one. Wavenumbers are with the slab held still, so by the reduced mass the stretch of a bond to one of its atoms is too low, by up to about half where that atom is much the lighter. Reactants and products are each at their lowest found, and apart, from runs that aren't among those timed here. Atoms count as bonded within 1.22 times the sum of their covalent radii plus 0.1 Å, and hollows of different stacking aren't told apart.", "search": "The learned potential PET-MAD began 18 scans and 40 guesses with the bonds half made, and refined the lowest, which it also tried at 24 other places. Another learned potential climbed from 32 copies of the lowest tops. DFT tried 2 of the lowest paths, and a lower one may exist. Moves between sites and conformers are taken to be faster than the step. One calculator jumped between all these structures, which is the likely cause of any warning on its trajectory's energy.", "known_errors": ["Against 15 barriers of small molecules on Ru, Rh, Ir and NiAl, derived from measurements (three are those of functionals that match molecular beams, one of them RPBE), the mean absolute error was 0.41 eV (46% of the mean size) in rev-vdW-DF2, 0.50 (55%) in r²SCAN+rVV10, 0.35 (39%) in optB88-vdW and 0.16 (18%) in RPBE. On average rev-vdW-DF2 put the 7 from the gas 0.56 eV (77%) too low, the 5 splittings on the surface 0.29 eV (31%) too low and the 3 recombinations 0.28 eV (22%) too high. In rev-vdW-DF2, 29 differences between them of over 0.2 eV (0.87 on average) were 58% off, and 86% had the right sign. So rev-vdW-DF2 missed our pass mark (0.2 eV and 25%, with differences under 50% off and 85% right in sign). RPBE met it. Trends between faces are barely tested. No measured case had a halogen, a precursor or a large ligand, or was on Mo or a silicide.", "A random 162 steps were searched again on PET-MAD alone, about three times as hard and from another seed. In rev-vdW-DF2 its top was over 0.1 eV lower (about 14% of a typical barrier) in 24, and that much higher in 11. Only 10 of the lower ones were converged saddles that lead to the products, and those were at most 0.5 eV lower.", "As a test of the program alone, VASP made r²SCAN+rVV10 single points on the same structures for 1099 steps of smaller fragments without spin. Its barriers differed from our DFT code's by a mean 0.004 eV (0.6% of their mean size), and by at most 0.03."], "outcome": "The top is a saddle that was converged on DFT's forces, with a negative curvature along its mode. DFT relaxations from its two sides gave the structures before and after it. Those could stop at 0.05 eV/Å, so either may be a shelf and no true minimum.", "top_above_the_reactants_eV": {"rev-vdW-DF2": 0.38, "r²SCAN+rVV10": 0.27, "optB88-vdW": 0.49, "RPBE": 1.22, "range": "0.95 eV, 161% of their mean size (0.22 eV without RPBE)"}, "reaction_energy_eV": {"rev-vdW-DF2": 0.14, "r²SCAN+rVV10": -0.04, "optB88-vdW": 0.25, "RPBE": 1.0, "range": "1.04 eV, 291% of their mean size (0.29 eV without RPBE)", "signs": "differ"}, "rates": {"about": "By transition-state theory, at kT/h over the highest in free energy of the top and the two sides, with no tunnelling, diffusion or count of equivalent paths. Where two fragments meet, a constant is per site, and is to be multiplied by both coverages. The adsorbate's atoms vibrate harmonically on a rigid slab, with imaginary modes and those under 50 cm⁻¹ raised to that, which understates the entropy of what is loosely bound.", "°C": [200, 300, 400], "forward": {"rev-vdW-DF2_zero_point_change_to_the_top_eV": -0.06, "rev-vdW-DF2_prefactor_over_the_top_at_300_°C_per_s": "5.5e+10", "log10_rate_constant_per_s": {"rev-vdW-DF2": [7.3, 7.9, 8.3], "r²SCAN+rVV10": [8.6, 8.9, 9.2], "optB88-vdW": [6.2, 7.0, 7.5], "RPBE": [-1.6, 0.5, 2.0], "range": [10.2, 8.4, 7.2], "range_without_RPBE": [2.4, 1.9, 1.7]}}, "backward": {"rev-vdW-DF2_zero_point_change_to_the_top_eV": 0.0, "rev-vdW-DF2_prefactor_over_the_top_at_300_°C_per_s": "2.3e+12", "log10_rate_constant_per_s": {"rev-vdW-DF2": [9.8, 10.3, 10.6], "r²SCAN+rVV10": [9.1, 9.7, 10.1], "optB88-vdW": [9.8, 10.3, 10.6], "RPBE": [10.0, 10.4, 10.7], "range": [0.9, 0.7, 0.6], "range_without_RPBE": [0.7, 0.6, 0.5]}}}, "in_rev-vdW-DF2": {"apart": {"cyclo[C(CH3)CHC(CH3)OSiO]*": "Si to 3 Rh", "SiOC(CH3)(CHC(CH3)(O))*": "C to 1 Rh (×3); O to 1 Rh; Si to 4 Rh"}, "along_the_path": {"before": {"eV_against_the_top_on_the_structures_mesh": -0.18, "parting_Si14–O15_Å": 1.81, "bonded": "C to 1 Rh (×3); Si to 3 Rh; O to 1 Rh"}, "top": {"eV_against_the_top_on_the_structures_mesh": 0.0, "parting_Si14–O15_Å": 2.31, "bonded": "C to 1 Rh (×3); Si to 3 Rh; O to 1 Rh"}, "after": {"eV_against_the_top_on_the_structures_mesh": -0.21, "parting_Si14–O15_Å": 3.0, "bonded": "C to 1 Rh (×3); Si to 3 Rh; O to 2 Rh"}}, "at_the_top": {"bonds_to_the_slab_Å": {"C5–Rh(s)": [2.15], "C6–Rh(s)": [2.2], "C8–Rh(s)": [2.24], "Si14–Rh(s)": [2.3, 2.33, 2.35], "O15–Rh(s)": [2.12]}, "own_bonds_Å": {"C1–C5": 1.51, "C5–C6": 1.48, "C6–C8": 1.44, "C8–C9": 1.5, "C8–O13": 1.4, "O13–Si14": 1.69, "C5–O15": 1.38}, "bader_charge_e": 0.38, "bader_charges_e": {"C1": 0.03, "C5": 0.49, "C6": -0.08, "C8": 0.45, "C9": 0.04, "O13": -1.3, "Si14": 1.6, "O15": -1.01}, "work_function_eV": {"clean": 5.43, "with_it": 4.67}, "d_band_centre_of_the_bonded_atoms_when_clean_eV": -1.77, "largest_move_of_a_slab_atom_Å": 0.29, "wavenumbers_cm-1": "110i 88 116 149 172 189 196 234 238 267 281 297 319 356 408 426 458 558 617 710 806 812 867 927 983 988 999 1054 1149 1184 1224 1339 1348 1378 1397 1408 1417 1424 2903 2909 2968 2981 3012 3017 3020", "structure_Å": "C1 0.00 0.00 3.05; H2 -0.01 -1.06 2.76; H3 0.40 0.08 4.08; H4 -1.03 0.38 3.04; C5 0.88 0.80 2.11; C6 0.80 2.27 2.20; H7 -0.19 2.66 2.49; C8 1.91 3.13 2.48; C9 1.71 4.47 3.13; H10 2.49 5.18 2.81; H11 1.79 4.35 4.23; H12 0.73 4.89 2.88; O13 3.15 2.59 2.85; Si14 3.95 1.68 1.69; O15 2.15 0.27 2.00; Rh(s) 0.08 0.74 0.11; Rh(s) 1.45 3.13 0.29; Rh(s) 2.71 0.68 0.00; Rh(s) 4.15 3.20 -0.03; Rh(s) 5.49 0.75 0.17"}}, "run_times": ["a search for a fragment's poses with the learned potential PET-MAD (79 atoms): 1,005 s on 16 vCPUs (AMD EPYC).", "a search for a step's saddles with the learned potential PET-MAD (79 atoms): 897 s on 16 vCPUs (AMD EPYC).", "rev-vdW-DF2 search for a saddle and its ends in our DFT code, with the learned potential PET-MAD choosing the steps, 2 runs (79 atoms): 206 to 537 s each on 16 vCPUs (AMD EPYC).", "rev-vdW-DF2 relaxation of a slab in our DFT code (64 atoms): 27 s on 16 vCPUs (AMD EPYC).", "rev-vdW-DF2 single point on a slab in our DFT code, with a search for lower electronic states, 3 runs (64 to 79 atoms): 18 to 409 s each on 16 vCPUs (AMD EPYC).", "r²SCAN+rVV10 single point on a slab in our DFT code, with a search for lower electronic states, 2 runs (64 to 79 atoms): 101 to 233 s each on 16 vCPUs (AMD EPYC).", "optB88-vdW single point on a slab in our DFT code, with a search for lower electronic states, 2 runs (64 to 79 atoms): 40 to 95 s each on 16 vCPUs (AMD EPYC).", "RPBE single point on a slab in our DFT code, with a search for lower electronic states, 2 runs (64 to 79 atoms): 29 to 57 s each on 16 vCPUs (AMD EPYC).", "searches for saddles and their ends with a learned potential, and not DFT (79 atoms): 21 s on one shared H100.", "rev-vdW-DF2 force constants of an adsorbate by finite differences in our DFT code, 3 runs (79 atoms): 474 to 711 s each on 16 vCPUs (AMD EPYC)."]}